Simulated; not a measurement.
{"formula": "La3V2N6", "space_group": "I4/mmm", "property": "surface energy and work function", "of": {"face": "(1 0 1)", "termination": "VN, with N at 0.37 Å beneath it as cut"}, "method": {"name": "r²SCAN on a slab", "program": "dft", "known_error": "In our r²SCAN tests, work functions were 0.2 eV too low on average and up to 0.7 (37 faces of 16 crystals), and five elements' mean surface energies within 21% of measurement; compounds' are untested."}, "notes": ["The surface stress is rough: in our test on one face of a metal, it went from 0.8 to 1.9 N/m with the mesh and the thickness.", "The cut breaks 20.1 La–N (2.62 to 2.77 Å), 20.1 La–V (3.13 to 3.45 Å), 12.6 La–La (3.90 to 4.01 Å) and 5.0 V–N (1.98 Å) bonds per nm², for the two new faces together.", "The slab is bare and stoichiometric. A learned potential (PET-OMat) chose its cut and starting positions, from which r²SCAN relaxed it. A reconstruction may have been missed, and no other thickness was tried."], "values": {"surface_energy_J_per_m2": 1.29, "work_function_eV": 3.01, "tensile_surface_stress_averaged_over_directions_N_per_m": 2.7, "outer_atoms_move_out_from_slab_middle_A": {"V": -0.17, "N": 0.08}}, "structure": {"cell": {"a": 3.898, "c": 20.021}, "sites": [["La", "2a", 0, 0, 0], ["La", "4e", 0, 0, 0.1774], ["V", "4e", 0, 0, 0.3964], ["N", "4e", 0, 0, 0.3071], ["N", "8g", 0, 0.5, 0.0872]], "relaxed_in": "r²SCAN", "starting_structure": "a measured one from the Crystallography Open Database", "slab": {"atoms": 33, "thickness_A": 11.5, "surface_cell": {"a": 3.9, "b": 10.38, "gamma": 100.8}}}, "ground_state": {"method": "r²SCAN", "program": "dft", "energy_above_hull_meV_per_atom": 0, "magnetic_order": "none"}, "run_times": {"this_property": ["The learned potential PET-OMat, first guess at the structure, which DFT may not use (11 atoms): 11 s on 4 vCPUs (AMD EPYC).", "The learned potential PET-OMat, screening and relaxations of candidate slabs, 3 runs (at most 112 atoms): from 1.8 min (1 face) to 7.4 min (12 faces) on 16 vCPUs (AMD EPYC), summing to 11 min.", "r²SCAN relaxation in a fixed cell, 3 runs (cell with vacuum): from 16 s (22 atoms, 100 k-points, 5 steps) to 1.7 min (44 atoms, 40 k-points, 8 steps) on 16 vCPUs (AMD EPYC), summing to 3.1 min.", "r²SCAN single point, 5 runs: from 17 s (22 atoms, 196 k-points, cell with vacuum) to 73 s (44 atoms, 70 k-points, cell with vacuum) on 16 vCPUs (AMD EPYC), summing to 4.0 min.", "r²SCAN single point (11 atoms, 1,372 k-points): 45 s on 4 vCPUs (Intel Xeon 6975P-C).", "Together these used 5.0 vCPU-hours.", "These runs were for 3 cuts of its faces together."]}}